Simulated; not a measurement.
{"formula": "LuCmTe3", "space_group": "Cmcm", "property": "relaxed structure and formation energy", "method": {"name": "r²SCAN+rVV10", "program": "dft", "known_error": "On compounds of Pa to Cm in our tests, with or without rVV10, it missed over 50 measured formation enthalpies by 0.07 to 0.08 eV per atom and 147 volumes by 2.2% on average."}, "notes": ["DFT took every step of the relaxation. No distortion of lower symmetry was looked for, except any that an order of spins or orbitals brings, so the crystal may be unstable against one.", "The values with spin–orbit coupling rest on a further run, with no atom moved and the spins started along c. All the others leave it out. With Pa to Cm we haven't tested the coupling's effect on the formation energy against measurement, and it can differ much between functionals and between programs.", "The hull is built from a list of measured and predicted phases of these elements, in the same method. Most of those were relaxed by a learned potential and then loosely by DFT, which in a few left the potential's cell as it was.", "In our tests the cohesive energies of Th to Cm missed by up to 1 eV per atom.", "The density takes Cm's mass number as 247.", "A label such as Te1 counts that element's sites, in the structure's order.", "Our list of phases has no other structure of this formula, so none was compared.", "Nearly all the compounds of Cm from which the hull is built are copies of like elements' compounds, so a missing competing phase is likelier than usual.", "Curium has no stable isotope, so this crystal is radioactive.", "Its gap is called direct or indirect in the zone of the magnetic cell, which is twice as large as the crystal's primitive cell and folds its bands.", "Its band edges weren't searched for again with spin–orbit coupling, so its gap with that may be too wide. Its two gaps alone don't show whether spin–orbit coupling has inverted the bands.", "With spin–orbit coupling a gap in r²SCAN+rVV10 is usually too narrow, unless the bands are inverted, so it needn't be nearer the real one than the gap without.", "r²SCAN+rVV10 can choose the wrong magnetic order, or give one to a crystal that really has none."], "caution": "Some of these results are doubtful; see the notes after them.", "values": {"formation_energy_eV_per_atom": -1.542, "energy_above_hull_meV_per_atom": 14, "cohesive_energy_eV_per_atom": 4.79, "band_gap_eV": 0.28, "gap_is_direct": true, "least_direct_gap_eV": 0.28, "density_g_per_cm3": 8.53, "volume_Å3_per_atom": 31.35, "magnetic_order": "antiferromagnetic", "kind_of_order_is_decided_in_this_method": false, "net_moment_μB_per_formula_unit": 0.0, "formation_energy_with_spin_orbit_eV_per_atom": -1.517, "band_gap_with_spin_orbit_eV": 0.1, "dimensions_of_bonding": 3, "is_polar": false, "nearest_neighbours_Å": {"Lu–Te": 2.93, "Cm–Te": 3.1}, "neighbours": {"Lu": "6 Te (2 at 2.93 and 4 at 3.01 Å) [LuTe₆ octahedron, angles 85 to 95°]", "Cm": "8 Te (2 at 3.10, 4 at 3.24 and 2 at 3.63 Å)", "Te1": "2 Lu at 2.93 Å and 2 Cm at 3.10 Å", "Te2": "2 Lu at 3.01 Å and 3 Cm (2 at 3.24 and 1 at 3.63 Å)"}, "lowest_mixture_of_other_formulas": [{"formula": "Cm2Te3", "space_group": "Pnma", "share_of_atoms": 0.5, "formation_energy_eV_per_atom": -1.562, "structure_is_by_analogy": true}, {"formula": "Lu2Te3", "space_group": "Fddd", "share_of_atoms": 0.5, "formation_energy_eV_per_atom": -1.55, "structure_is_from": "the Materials Project"}], "energy_above_that_mixture_meV_per_atom": 14}, "structure": {"cell": {"a": 4.231, "b": 13.953, "c": 10.622}, "sites": [["Lu", "4a", 0, 0, 0], ["Cm", "4c", 0, 0.2486, 0.25], ["Te", "4c", 0, 0.9112, 0.25], ["Te", "8f", 0, 0.3544, 0.5626]], "relaxed_in": "r²SCAN+rVV10", "before_relaxation": {"source": "a guess, made by putting other elements into another crystal's structure, with its cell estimated from like compounds, by learned potentials and a fit to DFT's volumes", "space_group": "Cmcm", "cell": {"a": 4.284, "b": 13.94, "c": 10.578}, "sites": [["Lu", "4a", 0, 0, 0], ["Cm", "4c", 0, 0.2497, 0.25], ["Te", "4c", 0, 0.9137, 0.25], ["Te", "8f", 0, 0.3542, 0.5592]]}}, "notes_on_the_results": {"notes": ["Through its 6 Te, Lu shares edges with 2 Lu and 6 Cm, and corners with 2 Lu (Lu–Te–Lu 130°) and 4 Cm. Through its 8 Te, Cm shares faces with 2 Cm, edges with 6 Lu and 4 Cm, and corners with 4 Lu.", "The formation energy is relative to hcp Lu (ferromagnetic in r²SCAN+rVV10, unlike the real metal; the moments lower that metal by about 25 meV per Lu atom), antiferromagnetic distorted double hcp Cm and trigonal Te.", "The relaxed crystal is itself among the listed phases, one built by analogy with a form of NdLuSe₃.", "The magnetic order is undecided, since the lowest states are too close to rank with confidence.", "The gap depends on the order: in r²SCAN+rVV10 and on the same k-points, another state, with a net moment of 7.0 μB per formula unit, has a gap that is 0.07 eV narrower.", "In r²SCAN+rVV10, a gap as narrow as this crystal's is often half the real one, or less."]}, "run_times": {"relaxation_and_ground_state": ["r²SCAN+rVV10 single point, 5 runs (10 atoms, spin-polarised): from 33 s (81 k-points, light settings) to 1.7 min (48 k-points) on 4 vCPUs, summing to 4.5 min.", "r²SCAN+rVV10 single point, 8 runs (spin-polarised): from 31 s (20 atoms, 40 k-points, light settings) to 3.0 min (20 atoms, 72 k-points) on 16 vCPUs (Intel Xeon), summing to 8.4 min.", "r²SCAN+rVV10 relaxation (10 atoms, 81 k-points, spin-polarised, 7 steps): 2.8 min on 16 vCPUs (Intel Xeon).", "r²SCAN+rVV10 single point with band energies, 3 runs (20 atoms, spin-polarised): from 52 s (20 k-points, bands at 12 k-points) to 4.2 min (72 k-points, bands at 74 k-points) on 16 vCPUs (Intel Xeon), summing to 7.1 min.", "r²SCAN+rVV10+SOC single point with band energies (20 atoms, 20 k-points, bands at 12 k-points): 13 min on 16 vCPUs (Intel Xeon).", "Together these used 8.7 vCPU-hours."]}}